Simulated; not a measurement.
{"formula": "ZnIr2Se4", "space_group": "Fd-3m", "property": "band gap", "method": {"name": "HSE06, without phonons or spin–orbit coupling, but for the values that name the coupling", "program": "dft", "known_error": "In our tests on nine compounds of Pd, Pt or Ir without moments, none an oxide, fluoride or chloride, HSE06 missed the measured gap by 0.3 eV on average, either way."}, "notes": ["In our tests on eight semiconductors of Ru or Ir, HSE06's gaps were 0.3 eV wider than measured on average, and r²SCAN's were the nearer in six.", "HSE06's band edges were sought on its k-mesh, at points where the ground state's bands lie at or near their edges, and where its own levels pointed to a narrower gap. So a place that symmetry doesn't fix is usually taken from those bands, and is only rough.", "The change that spin–orbit coupling makes to the gap is from HSE06 made self-consistent with it.", "Coordinates of k are in the reciprocal axes of the conventional cell."], "values": {"band_gap_eV": 1.64, "gap_type": "indirect", "valence_top_at": "near k = (1, 0.22, 0.22)", "conduction_bottom_at": "near k = (0.89, 0, 0)", "least_direct_gap_eV": 1.69, "least_direct_gap_at": "near k = (0.89, 0, 0)", "band_gap_with_spin_orbit_eV": 1.6, "least_direct_gap_with_spin_orbit_eV": 1.64}, "structure": {"origin_choice": 2, "cell": {"a": 10.5}, "sites": [["Zn", "8a", 0.125, 0.125, 0.125], ["Ir", "16d", 0.5, 0.5, 0.5], ["Se", "32e", 0.2632, 0.2632, 0.2632]], "relaxed_in": "r²SCAN", "starting_structure": "a calculated one from the Open Quantum Materials Database"}, "ground_state": {"method": "r²SCAN", "program": "dft", "energy_above_hull_meV_per_atom": 25, "band_gap_eV": 0.9, "band_gap_with_spin_orbit_eV": 0.9, "magnetic_order": "none"}, "notes_on_the_results": {"notes": ["At their nearest, the two edges' k-points lie 0.20 Å⁻¹ apart."]}, "run_times": {"this_property": ["HSE06 single point with band energies, 2 runs (14 atoms): 15 s (16 k-points, bands at 3 k-points) and 33 s (4×4×4 k-mesh, bands at 2 k-points) on 16 vCPUs (AMD EPYC).", "HSE06+SOC single point with band energies (14 atoms, 16 k-points, bands at 3 k-points): 69 s on 32 vCPUs (AMD EPYC).", "Together these used 50 vCPU-minutes."]}}